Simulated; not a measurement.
{"formula": "BaSr2F6", "space_group": "I4/mmm", "property": "Bader charges", "method": {"name": "r²SCAN, with Bader's analysis of the density", "program": "our DFT code", "known_error": "In our tests on over 100 crystals, our DFT code's and VASP's mean charges of an element differed by 0.01 e in the median, and by about 0.3 e at most, in perchlorates, where our DFT code's match a calculation with all the electrons."}, "notes": ["A Bader charge is not an oxidation state: in a salt it's usually smaller, and in an alloy it also counts how the atoms share the space.", "Our own script averages the atoms' charges, and gives any maximum of the density on a bond between two like atoms of a non-metal or metalloid to those atoms.", "The remaining notes are on the crystal's structure and ground state.", "The gap of a halide in r²SCAN is typically 25 to 35% too narrow, by our tests."], "values": {"mean_charges_e": {"Ba": 1.7, "Sr": 1.73, "F": -0.86}, "mean_basin_volumes_Å3": {"Ba": 23.5, "Sr": 16.7, "F": 16.0}}, "structure": {"cell": {"a": 4.177, "c": 17.895}, "sites": [["Ba", "2a", 0, 0, 0], ["Sr", "4e", 0, 0, 0.3295], ["F", "4d", 0, 0.5, 0.25], ["F", "8g", 0, 0.5, 0.0904]], "relaxed_in": "r²SCAN", "starting_structure": "a calculated one from the Alexandria database"}, "ground_state": {"method": "r²SCAN", "program": "our DFT code", "energy_above_hull_meV_per_atom": 14, "magnetic_order": "none"}, "run_times": {"this_property": ["Our DFT code, r²SCAN single point with Bader charges (9 atoms, 243 k-points): 6 s on 4 vCPUs (AMD EPYC)."]}}